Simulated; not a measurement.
{"formula": "Ag3Hf2F14", "space_group": "P-1", "property": "surface energy and band edges", "of": {"face": "(1 0 -2)", "termination": "half a plane of F, with F at 0.33 Å and F at 0.42 Å beneath it as cut"}, "method": {"name": "r²SCAN on a slab, with HSE06 for the band edges that are marked so", "program": "dft"}, "notes": ["The cut leaves half of one plane on each side, and a face that ends in a whole plane can have very different values.", "The slab is bare and stoichiometric. A learned potential (PET-OMat) chose its cut and starting positions, from which r²SCAN relaxed it, with its middle held.", "The values leave out spin–orbit coupling.", "The remaining notes are on the crystal's structure and ground state.", "r²SCAN can choose the wrong magnetic order, or give one to a crystal that really has none."], "caution": "Some of these results are doubtful; see the notes after them.", "structure": {"cell": {"a": 5.635, "b": 5.688, "c": 9.214, "alpha": 87.82, "beta": 88.52, "gamma": 71.94}, "sites": [["Ag", "1a", 0, 0, 0], ["Ag", "2i", 0.1835, 0.1924, 0.6077], ["Hf", "2i", 0.4052, 0.4063, 0.2138], ["F", "1b", 0, 0, 0.5], ["F", "1e", 0.5, 0.5, 0], ["F", "2i", 0.157, 0.2852, 0.1264], ["F", "2i", 0.1591, 0.5097, 0.3899], ["F", "2i", 0.1722, 0.7639, 0.1728], ["F", "2i", 0.31, 0.8965, 0.8573], ["F", "2i", 0.3582, 0.4214, 0.712], ["F", "2i", 0.4966, 0.8599, 0.6184]], "relaxed_in": "r²SCAN", "starting_structure": "a measured one from the Crystallography Open Database", "slab": {"atoms": 190, "thickness_A": 17.3, "surface_cell": {"a": 11.38, "b": 14.35, "gamma": 82.6}}}, "values": {"surface_energy_J_per_m2": null, "ionisation_energy_eV": null, "electron_affinity_eV": null}, "ground_state": {"method": "r²SCAN", "program": "dft", "energy_above_hull_meV_per_atom": 25, "magnetic_order": "antiferromagnetic"}, "notes_on_the_results": {"notes": ["The slab, or the cell that it's set against, may not have kept the crystal's state of spins and orbitals, since the slab has under a quarter of that cell's gap. So its figures are unreliable, and none is given as a value.", "The cut breaks 3.7 Hf–F (2.09 to 2.12 Å) and 2.5 Ag–F (2.10 Å) bonds per nm², besides 4.9 Ag–F (2.68 to 2.77 Å) contacts, for the two new faces together.", "The remaining notes are on the crystal's structure and ground state.", "The crystal's relaxation began in space group C2/m with 19 atoms in the primitive cell, and didn't keep that symmetry.", "Without a U, the gap in r²SCAN of a compound with moments on an open d shell can be several times too narrow."], "on_the_method": {"known_error": "None applies, since it gives no value."}}, "run_times": {"this_property": ["The learned potential PET-OMat, first guess at the structure, which DFT may not use (38 atoms): 13 s on 4 vCPUs (AMD EPYC).", "The learned potential PET-OMat, screening and relaxations of candidate slabs, 5 runs: from 11 s (at most 96 atoms) to 15 min (at most 183 atoms, 11 faces) on 16 vCPUs (AMD EPYC), summing to 28 min.", "r²SCAN relaxation in a fixed cell, 10 runs (spin-polarised, cell with vacuum): from 2.2 min (76 atoms, 6 k-points, 7 steps) to 13 min (114 atoms, 28 k-points, 5 steps) on 16 vCPUs (AMD EPYC), summing to 71 min.", "r²SCAN relaxation in a fixed cell, 3 runs (spin-polarised, cell with vacuum): from 5.8 min (114 atoms, 12 k-points, 3 steps) to 22 min (190 atoms, 12 k-points, 7 steps) on 32 vCPUs, summing to 40 min.", "r²SCAN single point, 20 runs (spin-polarised): from 17 s (38 atoms, 24 k-points) to 15 min (114 atoms, 20 k-points, cell with vacuum) on 16 vCPUs (AMD EPYC), summing to 96 min.", "r²SCAN single point, 4 runs (spin-polarised, cell with vacuum): from 3.9 min (114 atoms, 50 k-points) to 23 min (190 atoms, 20 k-points) on 32 vCPUs, summing to 51 min.", "r²SCAN single point with band energies, 4 runs (spin-polarised): from 16 s (38 atoms, 16 k-points, bands at 1 k-point) to 18 min (190 atoms, 6 k-points, bands at 14 k-points, cell with vacuum) on 16 vCPUs (AMD EPYC), summing to 48 min.", "r²SCAN single point with band energies (190 atoms, 20 k-points, bands at 14 k-points, spin-polarised, cell with vacuum): 23 min on 32 vCPUs (AMD EPYC).", "HSE06 single point with band energies (38 atoms, 16 k-points, bands at 1 k-point, spin-polarised): 76 s on 32 vCPUs (AMD EPYC).", "HSE06 single point, 3 runs (spin-polarised, cell with vacuum): from 21 min (114 atoms, 4 k-points) to 39 min (76 atoms, 8 k-points) on 16 vCPUs (AMD EPYC), summing to 88 min.", "HSE06 single point (76 atoms, 8 k-points, spin-polarised, cell with vacuum): 12 min on 32 vCPUs (AMD EPYC).", "Together these used 156 vCPU-hours.", "These runs were for 5 cuts of its faces together."]}}